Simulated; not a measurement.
{"formula": "CoN", "space_group": "F-43m", "property": "plasma frequency and Fermi velocity", "method": {"name": "r²SCAN", "program": "The DFT code and BoltzTraP2 26.3.1", "known_error": "In our tests on 28 metals, its plasma frequencies missed the measured ones by 13% in the median and were mostly too high, most of all in the magnets Fe and FeSn, at 1.7 and 2.6 times the measured."}, "notes": ["BoltzTraP2 interpolated the bands from 450 irreducible k-points. The sums over the Fermi surface are at 300 K, without spin–orbit coupling, averaged over magnetic domains. The plasma frequency is Drude's, unscreened. All electrons are taken to have one mean free path λ, which isn't calculated. Correlations that make electrons heavier are left out.", "These are the figures of the magnetic order that is given, and can change much with that order.", "The remaining notes are on the crystal's structure and ground state.", "r²SCAN can give a metal moments that are too large, or that the real one lacks, and can choose the wrong order.", "r²SCAN puts the magnetic metals Cr, Fe and Co too low in energy beside many of their compounds, so this crystal's energy above the hull may be too high."], "caution": "The crystal's structure or ground state is in some doubt; see the notes after the results.", "values": {"plasma_frequency_eV": 4.88, "rms_fermi_velocity_1e5_m_per_s": 4.35, "resistivity_times_mean_free_path_1e-16_ohm_m2": 9.33}, "structure": {"cell": {"a": 4.252}, "sites": [["Co", "4a", 0, 0, 0], ["N", "4c", 0.25, 0.25, 0.25]], "relaxed_in": "r²SCAN", "starting_structure": "a calculated one from the Materials Project"}, "ground_state": {"method": "r²SCAN", "program": "dft", "energy_above_hull_meV_per_atom": 119, "magnetic_order": "antiferromagnetic"}, "notes_on_the_results": {"notes": ["The remaining notes are on the crystal's structure and ground state.", "In its magnetic order, a distortion strains the crystal by up to 1.9%, which is averaged out in the structure that is given."]}, "run_times": {"this_property": ["r²SCAN single point with band energies (4 atoms, 5,324 k-points, bands at 180 k-points, spin-polarised): 37 s on 4 vCPUs (AMD EPYC).", "r²SCAN single point with band energies, 2 runs (4 atoms, 5,324 k-points, spin-polarised): 18 s (bands at 450 k-points) and 29 s (bands at 320 k-points) on 16 vCPUs.", "BoltzTraP2, band interpolation and Boltzmann transport, 2 runs (4 atoms, 12 bands): 10 s (180 irreducible k-points) and 11 s (450 irreducible k-points) on 4 vCPUs (AMD EPYC).", "Together these used 16 vCPU-minutes."]}}